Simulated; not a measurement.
{"formula": "Ba(OCN)I", "space_group": "Pnma", "property": "lattice thermal conductivity", "of": {"temperature_K": 600}, "method": {"name": "the phonons' Boltzmann equation with three-phonon, four-phonon and isotope scattering, and wave-like tunnelling between branches, on forces from r²SCAN", "program": "The DFT code, phono3py 4.13 and FourPhonon 1.3, with our own scripts for the force constants", "known_error": "In our tests near 300 K, some in PBEsol, crystals that were too anharmonic for this method or had imaginary modes came out at 0.3 to 4 times the measured value."}, "notes": ["The crystal is taken as perfectly ordered, and any mixing of its elements on one kind of site, as in a solid solution, would usually lower the conductivity, and greatly if their masses differ widely.", "Wavevectors q are in the reciprocal axes of the conventional cell.", "The values leave out spin–orbit coupling.", "The remaining notes are on the crystal's structure and ground state.", "The gap in r²SCAN is typically 20 to 30% too narrow, by our tests.", "With spin–orbit coupling a gap in r²SCAN is usually too narrow, so it needn't be nearer the real one than the gap without."], "caution": "Some of these results are doubtful; see the notes after them.", "structure": {"cell": {"a": 8.58, "b": 4.652, "c": 11.952}, "sites": [["Ba", "4c", 0.2375, 0.25, 0.1517], ["C", "4c", 0.1174, 0.25, 0.4489], ["O", "4c", 0.069, 0.25, 0.3538], ["N", "4c", 0.1627, 0.25, 0.5427], ["I", "4c", 0.0904, 0.25, 0.8567]], "relaxed_in": "r²SCAN", "starting_structure": "a calculated one from the Open Quantum Materials Database"}, "values": {"conductivity_W_per_m_K": null}, "ground_state": {"method": "r²SCAN", "program": "dft", "energy_above_hull_meV_per_atom": 45, "magnetic_order": "none"}, "notes_on_the_results": {"notes": ["The conductivity isn't settled, since the calculation gives its phonons a mean width of 27.5% of their frequencies, counting none as over 100%, which is too wide for the method, whose limit is 8%. That width may be the method's error, since the crystal has stiff bonds, with phonons up to 2282 cm⁻¹, and where such bonds swing, as in a molecular ion, this method can overstate four-phonon scattering. Without four-phonon scattering, whose calculated rates are unsure once they are so high, the mean width would be 3.6%. The fitted force constants give no imaginary phonon.", "The solution itself came to 0.82 W/(m K), as a mean over directions. That and the figures below may be far off, and count as no values. In our tests, crystals that were too anharmonic mostly came out at 0.4 to 0.9 times their measured conductivities, but CuI at 4 times. The force constants were fitted to the forces in 70 randomly displaced supercells, with Born charges found by perturbation theory with r²SCAN.", "By direction, the solution came to 0.55 W/(m K) along a, 0.61 along b and 1.29 along c.", "The heat capacity is 1.53 MJ/(m³ K). In displacements as large as classical thermal motion's, the cubic forces are 24% of the harmonic ones. The strongest bonds set that figure, which says little of a loosely held atom. Over all the modes, most of which carry little heat, the phonons' widths are on average 27.5% of their frequencies, and would be 3.6% without four-phonon scattering. Four-phonon collisions make 32% of the scattering of those that carry the heat.", "Half of the heat is carried by phonons below 33 cm⁻¹, and nine tenths below 67, in a spectrum that reaches 2282 and whose widest gap runs from 1296 to 2214. Half is carried by free paths of over 6.1 nm, in modes that hold 1.2% of the heat capacity. Half is carried by phonons that are faster than 1.7 km/s, and half by those that live longer than 3.4 ps. These medians follow whichever modes still carry the heat, so more scattering can raise them. Those figures are of the mean over directions. In the worst one, half of the heat is carried by modes that hold 0.49% of the heat capacity, and the carriers' velocities have a median component that way of 1.3 km/s, and their lifetimes a median of 3.9 ps. In the best, those are 0.56%, 1.3 km/s and 3.4 ps.", "By frequency, 19% of the heat is carried below 20 cm⁻¹, and from there, in steps of 10 cm⁻¹, the shares are 24, 18, 17, 9, 3, 2, 2 and 2%, with 3% above 100. By branch, counted from the lowest at each wavevector, the first 6 carry 23, 20, 26, 6, 6 and 2%, and the other 54 together 16%.", "These are the 8 modes with the largest shares of the heat on this mesh of 385 wavevectors, each with its number of equivalent wavevectors, its frequency, speed and lifetime, and their joint share: branch 3 at q = (0, 1/11, 0), ×2, 21 cm⁻¹, 3.2 km/s, 17 ps, 4.2%; branch 3 at q = (1/7, 0, 0), ×2, 17 cm⁻¹, 3.1 km/s, 16 ps, 3.0%; branch 3 at q = (0, 1/11, 1/5), ×4, 29 cm⁻¹, 3.1 km/s, 6.6 ps, 2.5%; branch 3 at q = (1/7, 1/11, 1/5), ×8, 33 cm⁻¹, 2.9 km/s, 4.3 ps, 2.5%; branch 3 at q = (1/7, 1/11, 0), ×4, 28 cm⁻¹, 3.1 km/s, 6.2 ps, 2.3%; branch 1 at q = (1/7, 1/11, 0), ×4, 15 cm⁻¹, 1.7 km/s, 21 ps, 2.2%; branch 3 at q = (1/7, 0, 1/5), ×4, 26 cm⁻¹, 3.1 km/s, 5.4 ps, 1.9%; branch 1 at q = (1/7, 1/11, 1/5), ×8, 18 cm⁻¹, 1.7 km/s, 8.2 ps, 1.6%. The modes nearest Γ also stand for the longer waves that the mesh misses, so their shares, and those of the lowest frequencies, depend on the mesh. The four-phonon rates are sampled at random, so the lifetime and share of a mode that is scattered mostly that way can be far off.", "It would be 37% higher without four-phonon scattering, the same with one isotope of each element, and the same by relaxation times. Tunnelling between modes gives 53% of it, or 0.43 W/(m K), which is left out of the shares of the heat above. Our own correction for the longest sound waves, which phono3py's mesh samples poorly, gives 6% of the conductivity. In grains of 100 nm, whose walls scatter every phonon, it is 0.77 W/(m K), or 94% as much. That includes 0.43 W/(m K) of tunnelling, which was calculated again with the walls' scattering added to the modes' widths. Of the heat in those grains, tunnelling aside, half is carried below 36 cm⁻¹ and nine tenths below 71, and the lowest three branches carry 66%. With tunnelling, the conductivity within such a grain is 0.51 W/(m K) along a, 0.56 along b and 1.25 along c. Tunnelling isn't calculated again for the mean values without four-phonon scattering and with one isotope of each element, but is held at 0.43 W/(m K).", "By the fitted force constants, the lowest optical mode at Γ is 43 cm⁻¹, moving the atoms mostly along b, with 58% of its kinetic energy on Ba and 37% on I; and the lowest mode of the waves that double the cell, at q = (0, 0, 1/2), is 25 cm⁻¹, moving the atoms mostly along a, with 46% of its kinetic energy on Ba and 43% on I. Under 40 cm⁻¹ the fit can be off by tens of cm⁻¹, and can hide a weak instability. A mode can be low because its atoms are heavy, so these shares needn't show which atom is held most loosely.", "At 600 K its phonons are strongly damped. Heat then also shifts their frequencies, which is left out, and can change the value by a third or more. The widths and the four-phonon share may be too high, and the conductivity too low, since the crystal has stiff bonds, with phonons up to 2282 cm⁻¹, and where such bonds swing, as in a molecular ion, this method can overstate four-phonon scattering.", "A separate calculation of its harmonic spectrum, by frozen waves, found no imaginary mode at its own wavevectors."]}, "run_times": {"this_property": ["Drawing of randomly displaced supercells: 2 s on 4 vCPUs (AMD EPYC).", "r²SCAN single point, 66 runs: from 5 s (60 atoms, 3 k-points) to 29 s (100 atoms, 6 k-points) on 16 vCPUs (AMD EPYC), summing to 15 min.", "r²SCAN single point, 8 runs (60 atoms, 2 k-points): 15 to 20 s each on 4 vCPUs (AMD EPYC), summing to 2.5 min.", "r²SCAN DFPT permittivity and Born charges with their ground state (20 atoms, 24 k-points, further k-points of its own for the field's response): 27 s on 16 vCPUs (AMD EPYC).", "phono3py and FourPhonon, phonon Boltzmann transport with three-phonon scattering and randomly sampled four-phonon processes, after a fit of force constants to given forces (20 atoms, 385 three-phonon q-points): 3.1 min on 16 vCPUs (AMD EPYC).", "Together these used 5.0 vCPU-hours."]}}